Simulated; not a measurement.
{"formula": "Ba2YPdO6", "space_group": "Fm-3m", "property": "magnetic ground state among collinear orders", "method": {"name": "r²SCAN", "program": "dft", "known_error": "On oxides and halides that come out as metals without a U in our tests, it told rightly whether a magnet has a net moment or is an antiferromagnet in 25 of 44, and gave moments to 32 of 38 that have no magnetic order. Its competing phases and elements may have used any of our builds. Put on one zero, their energies agreed within 0.13 meV per atom in nine of ten, but about one magnetic run in fifty ended in another state."}, "notes": ["The moments are spins alone, and a site's is that within a sphere whose radius is about 0.4 of its atom's shortest bond.", "Without a U, r²SCAN can turn an insulating oxide or halide with moments into a metal.", "r²SCAN can give a metal moments that are too large, or that the real one lacks, and can choose the wrong order."], "caution": "Some of these results are doubtful; see the notes after them.", "structure": {"cell": {"a": 8.346}, "sites": [["Ba", "8c", 0.25, 0.25, 0.25], ["Y", "4a", 0, 0, 0], ["Pd", "4b", 0.5, 0.5, 0.5], ["O", "24e", 0.2637, 0, 0]], "relaxed_in": "r²SCAN", "starting_structure": "a calculated one from the Alexandria database"}, "values": {"magnetic_order": "ferromagnetic", "kind_of_order_is_decided_in_this_method": true, "net_moment_μB_per_formula_unit": 1.0, "magnetisation_T": 0.08, "site_moments_μB": {"Pd": 0.31, "O": 0.1}, "spin_polarisation_at_fermi_level_percent": -99, "whole_band_gap_of_the_insulating_spin_eV": 2.32, "list_of_orders": [{"order": "parallel spins", "energy_meV_per_magnetic_atom": 0}, {"order": "spins opposed in 1/4 of the Pd–Pd pairs at 5.90 Å", "energy_meV_per_magnetic_atom": 16.7}, {"order": "spins opposed in half of the Pd–Pd pairs at 5.90 Å", "energy_meV_per_magnetic_atom": 33}, {"order": "no moments", "energy_meV_per_magnetic_atom": 47}]}, "ground_state": {"method": "r²SCAN", "program": "dft", "energy_above_hull_meV_per_atom": 18}, "notes_on_the_results": {"notes": ["By their coarse meshes of k-points, the list's energies can be several meV off.", "The polarisation is averaged over about 0.1 eV, and is negative since it favours the minority spin.", "This is the lowest state found from nine collinear starts. The list's distances and energies, per Pd, are from rougher runs with fewer k-points, on the structure relaxed from parallel spins. With the full k-points, and relaxed only where that promised a gain, the best other state of short period (spins opposed in half of the pairs at 5.90 Å) lies 33 meV per Pd higher. An order that turns over less often, as with two layers up and two down, or unevenly, as with one spin in four, lies closer to parallel spins, at +16.9 meV per Pd with the full k-points, but isn't counted as the best other state.", "The Pd ions lie on a symmetry axis and, by a rough count from the net moment, may have their d level partly filled. Uniform strains that split it led to no clearly lower state, but no run started from a Jahn–Teller distortion that alternates from ion to ion. So r²SCAN could have missed a gap that needs such a distortion, or an order of the orbitals or charges.", "It is a half-metal, with its gap in the majority spin."]}}